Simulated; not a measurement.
{"formula": "BaCaGa3", "space_group": "Cmcm", "property": "relaxed structure and formation energy", "method": {"name": "r²SCAN", "program": "dft", "known_error": "On alloys and other crystals with few anions or none in our tests, it missed measured formation enthalpies by 0.05 eV per atom and volumes by 1.5% on average. Its competing phases and elements may have used any of our builds. Put on one zero, their energies agreed within 0.13 meV per atom in nine of ten, but about one magnetic run in fifty ended in another state."}, "notes": ["A learned potential took the relaxation's first steps, and DFT finished it. No distortion of lower symmetry was looked for, except any that an order of spins or orbitals brings, so the crystal may be unstable against one.", "The hull is built from a list of measured and predicted phases of these elements, in the same method. Most of those were relaxed by a learned potential and then loosely by DFT, which in a few left the potential's cell as it was.", "The states at the Fermi level are averaged over about 0.1 eV.", "A label such as Ga1 counts that element's sites, in the structure's order.", "The formation energy is relative to bcc Ba, fcc Ca and α-Ga.", "Our list of phases has no other structure of this formula, so none was compared."], "values": {"formation_energy_eV_per_atom": -0.526, "energy_above_hull_meV_per_atom": 34, "cohesive_energy_eV_per_atom": 3.05, "band_gap_eV": 0.0, "states_at_fermi_level_per_eV_per_atom": 0.67, "unenhanced_sommerfeld_coefficient_mJ_per_K2_per_mol_of_atoms": 1.58, "density_g_per_cm3": 4.57, "volume_Å3_per_atom": 28.09, "magnetic_order": "none", "dimensions_of_bonding": 3, "is_polar": false, "nearest_neighbours_Å": {"Ga–Ga": 2.51, "Ca–Ga": 3.19, "Ba–Ga": 3.53}, "neighbours": {"Ba": "12 Ga (8 at 3.53, 2 at 3.56 and 2 at 3.59 Å) and 2 Ca at 4.08 Å", "Ca": "7 Ga (1 at 3.19, 2 at 3.26 and 4 at 3.38 Å), 4 Ca at 4.04 Å and 2 Ba at 4.08 Å", "Ga1": "3 Ga (2 at 2.54 and 1 at 2.63 Å), 2 Ca at 3.26 Å and 4 Ba at 3.53 Å", "Ga2": "3 Ga (2 at 2.51 and 1 at 2.63 Å) and 6 Ba (4 at 3.53 and 2 at 3.56 Å)", "Ga3": "2 Ga at 2.54 Å (118° apart), 5 Ca (1 at 3.19 and 4 at 3.38 Å) and 2 Ba at 3.59 Å"}, "lowest_mixture_of_other_formulas": [{"formula": "BaGa2", "space_group": "P6/mmm", "share_of_atoms": 0.6, "formation_energy_eV_per_atom": -0.577, "structure_is_from": "the Materials Project"}, {"formula": "CaGa", "space_group": "Cmcm", "share_of_atoms": 0.4, "formation_energy_eV_per_atom": -0.534, "structure_is_from": "the Materials Project"}], "energy_above_that_mixture_meV_per_atom": 34}, "structure": {"cell": {"a": 4.901, "b": 26.339, "c": 4.353}, "sites": [["Ba", "4c", 0, 0.0741, 0.25], ["Ca", "4c", 0, 0.7947, 0.25], ["Ga", "4c", 0, 0.3763, 0.25], ["Ga", "4c", 0, 0.4761, 0.25], ["Ga", "4c", 0, 0.6735, 0.25]], "relaxed_in": "r²SCAN", "before_relaxation": {"source": "a calculated one from the Alexandria database", "space_group": "Cmcm", "cell": {"a": 4.926, "b": 26.602, "c": 4.373}, "sites": [["Ba", "4c", 0, 0.0744, 0.25], ["Ca", "4c", 0, 0.7948, 0.25], ["Ga", "4c", 0, 0.3765, 0.25], ["Ga", "4c", 0, 0.4754, 0.25], ["Ga", "4c", 0, 0.6748, 0.25]]}}, "notes_on_the_results": {"notes": ["No moments survive from a start with parallel spins."]}, "run_times": {"relaxation_and_ground_state": ["The learned potential PET-MAD, first guess at the structure, which DFT may not use (10 atoms): 12 s on 4 vCPUs (Intel Xeon).", "r²SCAN single point, 4 runs (10 atoms): from 11 s (120 k-points, light settings) to 24 s (120 k-points, spin-polarised, light settings) on 4 vCPUs (AMD EPYC), summing to 78 s.", "r²SCAN relaxation (10 atoms, 144 k-points, 5 steps): 11 s on 16 vCPUs (AMD EPYC).", "r²SCAN single point with band energies (10 atoms, 168 k-points, bands at 166 k-points): 16 s on 16 vCPUs (AMD EPYC).", "Together these used 13 vCPU-minutes."]}}